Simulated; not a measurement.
{"formula": "Be4Si2O7(OH)2", "space_group": "Cmc2_1", "property": "the elastic constants, and the bulk, shear and Young's moduli", "method": {"name": "small strains, starting from the crystal as relaxed in LAK", "program": "VASP 6.6.1", "run_in": "LAK", "as_run": ["VASP strained the relaxed crystal, in LAK."], "in_general": "The cell is strained slightly along each independent direction, its atoms are relaxed, and the elastic constants are read from the stresses, in the ground state's own method and magnetic order. The moduli are Hill's means for a dense polycrystal at 0 K. They say how a perfect crystal gives at first, and nothing of when it yields or breaks. Our DFT code, VASP or ABINIT gives the forces and stresses, and our own scripts fit the constants to them. Outside our DFT code they also relax the atoms, and they correct VASP's stress for its cutoff."}, "notes": ["VASP strained the relaxed crystal, in LAK."], "structure": {"cell": {"a": 8.725, "b": 15.291, "c": 4.584}, "sites": [["Be", "8b", 0.173, 0.0526, 0], ["Be", "8b", 0.1741, 0.2797, 0.4947], ["H", "4a", 0, 0.1328, 0.7968], ["H", "4a", 0, 0.2, 0.2839], ["Si", "8b", 0.1749, 0.3857, 0.9963], ["O", "4a", 0, 0.088, 0.9455], ["O", "4a", 0, 0.2441, 0.4349], ["O", "4a", 0, 0.415, 0.9367], ["O", "8b", 0.2075, 0.2912, 0.8434], ["O", "8b", 0.2106, 0.0428, 0.349], ["O", "8b", 0.2109, 0.3753, 0.3423]], "relaxed_in": "LAK", "starting_structure": "a measured one from the Crystallography Open Database"}, "values": {"bulk_modulus_in_GPa": 83, "shear_modulus_in_GPa": 80, "Young's_modulus_in_GPa": 182}, "notes_on_the_results": {"notes": ["Elastic constants in GPa (atoms relaxed under strains of about 1%, x along a and y in the plane of a and b): C₁₁ = 237, C₁₂ = 16.4, C₁₃ = 30.3, C₂₂ = 155, C₂₃ = 17.0, C₃₃ = 249, C₄₄ = 97.4, C₅₅ = 59.4, C₆₆ = 64.9.", "A polycrystal, by Hill's mean: bulk modulus 83.1 GPa, shear modulus 80.4 GPa, Young's modulus 182 GPa, Poisson's ratio 0.13."]}, "run_times": {"this_calculation": ["The learned potential PET-OMat, finite-difference Hessian to precondition DFT's relaxation, 7 runs (34 atoms): 15 to 24 s each on 4 vCPUs (AMD EPYC), summing to 2.5 min.", "VASP, LAK relaxation in a fixed cell for the elastic constants, 7 runs (34 atoms, 64 k-points): from 6.4 min (4 steps) to 18 min (9 steps) on 16 vCPUs, summing to 92 min.", "Together these used 25 vCPU-hours."]}}